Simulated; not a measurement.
{"material": "Sb(0001) on ZrO₂(110) (polar orthorhombic hafnia structure)", "family": "metal films on oxides and halides", "design": {"metal": "Sb(0001)", "substrate": "o-ZrO2(110)"}, "interface": "Sb(0001) on ZrO₂(110) (polar orthorhombic hafnia structure)", "metal_structure": "α-arsenic", "model": "A clean film on a clean face, at 0 K. It is strained to a common cell with at least six of its atoms to a layer, and never to a smaller one or a multiple of that, even where the two lattices match, so it usually meets the face at many different sites. The work of adhesion is the work to part them, or twice the metal's surface energy if that is less. The contact angle follows from it by the Young–Dupré equation.", "method": "r²SCAN+rVV10 with PAW at 450 eV, in the DFT code. The learned potential PET-MAD searched for the face's reconstruction and the film's placing, and DFT relaxed the lowest that it found, with the ceramic's lower half held and the film's outer layers rigid. There is no dipole correction. The metal's surface energy is for the film's own strain, by r²SCAN+rVV10, with its own PAW datasets and a smooth cutoff centred on 300 eV. The crystal was strained in the plane as the film is, and its planes' spacing was relaxed. A slab of eight such planes, with one cell in the plane and so no room to reconstruct, was relaxed along its normal, and counted from that crystal. Left free, its planes had moved sideways by under 0.5 Å. With no strain that method gives 0.29 J/m², against 0.30 at 450 eV in the DFT code. Each material's crystal, the ceramic's surface energy and an insulator's band edges were calculated once beforehand, and aren't among this design's timed runs. The crystals and edges are from the DFT code, and a surface energy whose method isn't given above is from the DFT code.", "check_against_measurements": {"summary": "The work of adhesion was compared with published wetting, mostly read at second hand (Harding 1970, Ogino 1973, Li 1992, Gladkikh 2015, and others). Nearly all is of liquid drops, whose works were divided by 0.78, the median ratio of the liquids' measured tensions to the calculated surface energies. On 46 pairs, changes were 0.73 J/m² off, against 0.84 for predicting none, but changes of substrate alone were no better than predicting none, and Fe, Co and Ni on silica came out about 1 J/m² too low. So the least change is supported only for a change of metal. A single contact angle, fitted to all pairs, does better, at 0.60. Pairs that reacted in the laboratory were left out, though some are allowed here, such as Ti on MgO. The angle was not scored, and the height and the barrier are unchecked. Three pairs that were found later, on Y₂O₃ and BaTiO₃, were missed by 0.4 to 0.6 J/m², and leave those figures nearly as they are. Only 16 of the listed crystals were compared, so the rest are unchecked, as are films of Sb, Bi and compounds.", "properties": {"work of adhesion": {"bar": "missed, with an error in a change of 0.73 J/m² where at most 0.45 was allowed, and 73% of signs right where 80% were needed", "least_change_taken_as_resolved": "0.8 J/m²"}}, "failed": {"a work of adhesion's change between two substrates": "an error in a change of 0.68 J/m², against a bar of 0.45 and 0.60 for predicting no change"}}, "caution": "Some of these results are doubtful; see the notes after them.", "work_of_adhesion_J_per_m2": 0.44, "work_to_part_J_per_m2": 0.53, "work_to_part_before_sides_relax_J_per_m2": 0.57, "work_to_part_by_PET_MAD_J_per_m2": 0.34, "given_back_as_sides_relax_J_per_m2": {"film": 0.02, "ceramic": 0.02}, "contact_angle_degrees": 0, "metal_surface_energy_J_per_m2": 0.22, "ceramic_surface_energy_mean_of_both_faces_J_per_m2": 1.87, "first_layer_above_highest_ceramic_atom_angstrom": 2.63, "first_layer_to_nearest_ceramic_atom": {"Sb–O": {"least_angstrom": 2.94, "mean_angstrom": 3.31, "film_atoms": 10, "film_atoms_near_the_least": 4, "near_means_within_angstrom": 0.35}, "Sb–Zr": {"least_angstrom": 3.19, "mean_angstrom": 3.41, "film_atoms": 10, "film_atoms_near_the_least": 7, "near_means_within_angstrom": 0.35}}, "in_the_top_angstrom_of_a_cell_of_the_bare_face": "4 O and 2 Zr", "area_angstrom2": 148.6, "film_principal_strains": [-0.0251, -0.0602], "angle_as_laid_between_film_shortest_in_plane_bond_and_face_shortest_repeat_degrees": 0.0, "k_mesh": [4, 2, 1], "electron_barrier_with_HSE06_edges_eV": 2.87, "ceramic_HSE06_gap_on_its_mesh_eV": 5.52, "barrier_range_over_the_middle_atoms_eV": 0.2, "barrier_definition": "The bulk's HSE06 conduction edge, lined up on the electrostatic potential at the slab's middle atoms, less the slab's r²SCAN+rVV10 Fermi level. The range is the span of those atoms' line-ups. That span is between single sites of a thin, relaxed slab, and isn't the mean's error. In 173 test designs the innermost atoms alone moved the mean by at most about 0.25 eV.", "bulk_HSE06_and_r2SCAN_edges_seconds_on_16_CPUs": 137, "crystals": ["ZrO₂ is indexed in Pca21, with a = 5.271 Å, b = 5.061 Å, c = 5.084 Å, as DFT relaxed it. It started from the Materials Project's entry mp-556605, which PET-MAD relaxed first.", "Sb is indexed in R-3m, with a = 4.328 Å, c = 11.344 Å, as DFT relaxed it. It started from the Crystallography Open Database's entry 9009655, which PET-MAD relaxed first."], "structure_relaxed_by_PET_MAD": {"cell_angstrom": [[-7.308, 0.0, 0.0], [0.0, -20.337, 0.0], [0.0, 0.0, 32.898]], "elements": ["O", "O", "O", "O", "O", "O", "O", "O", "O", "O", "O", "O", "Zr", "Zr", "Zr", "Zr", "Zr", "Zr", "Zr", "Zr", "O", "O", "O", "O", "O", "O", "O", "O", "Zr", "Zr", "Zr", "Zr", "Zr", "Zr", "Zr", "Zr", "O", "O", "O", "O", "O", "O", "O", "O", "O", "O", "O", "O", "O", "O", "O", "O", "O", "O", "O", "O", "O", "O", "O", "O", "Zr", "Zr", "Zr", "Zr", "Zr", "Zr", "Zr", "Zr", "O", "O", "O", "O", "O", "O", "O", "O", "Zr", "Zr", "Zr", "Zr", "Zr", "Zr", "Zr", "Zr", "O", "O", "O", "O", "O", "O", "O", "O", "O", "O", "O", "O", "O", "O", "O", "O", "O", "O", "O", "O", "O", "O", "O", "O", "Zr", "Zr", "Zr", "Zr", "Zr", "Zr", "Zr", "Zr", "O", "O", "O", "O", "O", "O", "O", "O", "Zr", "Zr", "Zr", "Zr", "Zr", "Zr", "Zr", "Zr", "O", "O", "O", "O", "O", "O", "O", "O", "O", "O", "O", "O", "Sb", "Sb", "Sb", "Sb", "Sb", "Sb", "Sb", "Sb", "Sb", "Sb", "Sb", "Sb", "Sb", "Sb", "Sb", "Sb", "Sb", "Sb", "Sb", "Sb", "Sb", "Sb", "Sb", "Sb", "Sb", "Sb", "Sb", "Sb", "Sb", "Sb", "Sb", "Sb", "Sb", "Sb", "Sb", "Sb", "Sb", "Sb", "Sb", "Sb", "Sb", "Sb", "Sb", "Sb", "Sb", "Sb", "Sb", "Sb", "Sb", "Sb", "Sb", "Sb", "Sb", "Sb", "Sb", "Sb", "Sb", "Sb", "Sb", "Sb"], "positions_angstrom": [[-2.486, -14.046, 5.5], [-2.486, -8.962, 5.5], [-2.486, -3.877, 5.5], [-2.486, -19.13, 5.5], [-6.895, -11.821, 5.522], [-6.895, -6.737, 5.522], [-6.895, -1.652, 5.522], [-6.895, -16.905, 5.522], [-2.376, -11.414, 5.686], [-2.376, -6.33, 5.686], [-2.376, -1.245, 5.686], [-2.376, -16.498, 5.686], [-4.077, -15.236, 5.941], [-4.077, -10.152, 5.941], [-4.077, -5.068, 5.941], [-4.077, -20.321, 5.941], [-0.707, -15.328, 5.969], [-0.707, -10.244, 5.969], [-0.707, -5.159, 5.969], [-0.707, -0.075, 5.969], [-5.995, -14.407, 6.035], [-5.995, -9.323, 6.035], [-5.995, -4.239, 6.035], [-5.995, -19.492, 6.035], [-4.48, -11.974, 6.818], [-4.48, -6.889, 6.818], [-4.48, -1.805, 6.818], [-4.48, -17.058, 6.818], [-2.503, -12.719, 7.251], [-2.503, -7.635, 7.251], [-2.503, -2.55, 7.251], [-2.503, -17.803, 7.251], [-6.332, -12.688, 7.267], [-6.332, -7.603, 7.267], [-6.332, -2.519, 7.267], [-6.332, -17.772, 7.267], [-0.806, -13.982, 7.598], [-0.806, -8.898, 7.598], [-0.806, -3.813, 7.598], [-0.806, -19.066, 7.598], [-3.681, -14.511, 7.717], [-3.681, -9.427, 7.717], [-3.681, -4.342, 7.717], [-3.681, -19.596, 7.717], [-0.748, -11.421, 7.718], [-0.748, -6.336, 7.718], [-0.748, -1.252, 7.718], [-0.748, -16.505, 7.718], [-5.965, -13.99, 9.092], [-5.965, -8.905, 9.092], [-5.965, -3.821, 9.092], [-5.965, -19.074, 9.092], [-3.103, -11.998, 9.13], [-3.103, -6.914, 9.13], [-3.103, -1.83, 9.13], [-3.103, -17.082, 9.13], [-5.863, -11.44, 9.201], [-5.863, -6.356, 9.201], [-5.863, -1.271, 9.201], [-5.863, -16.524, 9.201], [-0.378, -15.231, 9.422], [-0.378, -10.147, 9.422], [-0.378, -5.062, 9.422], [-0.378, -20.315, 9.422], [-4.197, -15.271, 9.591], [-4.197, -10.186, 9.591], [-4.197, -5.102, 9.591], [-4.197, -0.018, 9.591], [-2.206, -14.542, 10.001], [-2.206, -9.458, 10.001], [-2.206, -4.374, 10.001], [-2.206, -19.626, 10.001], [-0.693, -11.999, 10.471], [-0.692, -6.91, 10.474], [-0.689, -1.824, 10.478], [-0.69, -17.079, 10.481], [-6.022, -12.724, 10.882], [-6.017, -7.639, 10.88], [-6.016, -2.556, 10.878], [-6.02, -17.81, 10.883], [-2.532, -12.69, 11.037], [-2.525, -7.607, 11.043], [-2.526, -2.523, 11.047], [-2.53, -17.777, 11.045], [-4.354, -13.987, 11.265], [-4.352, -8.903, 11.265], [-4.35, -3.816, 11.258], [-4.35, -19.069, 11.263], [-7.113, -14.54, 11.336], [-7.115, -9.453, 11.332], [-7.109, -4.369, 11.329], [-7.108, -19.621, 11.335], [-4.253, -11.449, 11.367], [-4.242, -6.366, 11.366], [-4.249, -1.282, 11.366], [-4.253, -16.535, 11.368], [-2.17, -13.962, 12.749], [-2.168, -8.872, 12.755], [-2.162, -3.794, 12.744], [-2.162, -19.045, 12.754], [-6.544, -11.966, 12.758], [-6.534, -6.889, 12.749], [-6.529, -1.796, 12.759], [-6.534, -17.05, 12.777], [-2.107, -11.434, 12.854], [-2.097, -6.356, 12.877], [-2.103, -1.272, 12.873], [-2.108, -16.525, 12.869], [-3.889, -15.237, 13.194], [-3.883, -10.135, 13.19], [-3.877, -5.057, 13.189], [-3.884, -20.318, 13.194], [-0.411, -15.268, 13.206], [-0.409, -10.173, 13.201], [-0.396, -5.097, 13.198], [-0.401, -0.013, 13.208], [-5.736, -14.523, 13.666], [-5.738, -9.445, 13.654], [-5.726, -4.344, 13.641], [-5.726, -19.593, 13.664], [-4.217, -11.874, 14.402], [-4.225, -6.796, 14.409], [-4.22, -1.726, 14.419], [-4.21, -16.975, 14.414], [-2.211, -12.769, 14.484], [-2.205, -7.672, 14.526], [-2.209, -2.609, 14.524], [-2.21, -17.873, 14.518], [-6.146, -12.704, 14.558], [-6.132, -7.629, 14.558], [-6.142, -2.539, 14.554], [-6.151, -17.778, 14.576], [-0.543, -13.958, 14.776], [-0.551, -8.874, 14.784], [-0.536, -3.792, 14.771], [-0.524, -19.045, 14.784], [-3.33, -14.375, 14.961], [-3.314, -9.291, 14.968], [-3.296, -4.246, 14.956], [-3.308, -19.503, 14.957], [-0.461, -11.504, 14.964], [-0.399, -6.407, 14.966], [-0.434, -1.329, 14.967], [-0.474, -16.584, 14.977], [-2.14, -2.36, 17.714], [-5.734, -0.296, 17.544], [-2.176, -6.483, 17.637], [-5.758, -4.356, 17.522], [-2.114, -10.512, 17.533], [-5.743, -8.46, 17.684], [-2.047, -14.625, 17.669], [-5.707, -12.596, 17.776], [-2.082, -18.573, 17.771], [-5.694, -16.654, 17.775], [-6.97, -2.343, 19.178], [-3.394, -0.316, 19.227], [-7.039, -6.383, 19.145], [-3.418, -4.425, 19.188], [-7.043, -10.51, 19.187], [-3.342, -8.524, 19.25], [-6.984, -14.617, 19.325], [-3.246, -12.541, 19.271], [-6.962, -18.69, 19.309], [-3.306, -16.576, 19.386], [-4.636, -2.386, 22.107], [-0.982, -0.352, 22.107], [-4.636, -6.453, 22.107], [-0.982, -4.42, 22.107], [-4.636, -10.521, 22.107], [-0.982, -8.487, 22.107], [-4.636, -14.588, 22.107], [-0.982, -12.554, 22.107], [-4.636, -18.656, 22.107], [-0.982, -16.622, 22.107], [-2.2, -2.386, 23.617], [-5.854, -0.352, 23.617], [-2.2, -6.453, 23.617], [-5.854, -4.42, 23.617], [-2.2, -10.521, 23.617], [-5.854, -8.487, 23.617], [-2.2, -14.588, 23.617], [-5.854, -12.554, 23.617], [-2.2, -18.656, 23.617], [-5.854, -16.622, 23.617], [-7.072, -2.386, 25.888], [-3.418, -0.352, 25.888], [-7.072, -6.453, 25.888], [-3.418, -4.42, 25.888], [-7.072, -10.521, 25.888], [-3.418, -8.487, 25.888], [-7.072, -14.588, 25.888], [-3.418, -12.554, 25.888], [-7.072, -18.656, 25.888], [-3.418, -16.622, 25.888], [-4.636, -2.386, 27.398], [-0.982, -0.352, 27.398], [-4.636, -6.453, 27.398], [-0.982, -4.42, 27.398], [-4.636, -10.521, 27.398], [-0.982, -8.487, 27.398], [-4.636, -14.588, 27.398], [-0.982, -12.554, 27.398], [-4.636, -18.656, 27.398], [-0.982, -16.622, 27.398]]}, "structure_relaxed_by_DFT": {"cell_angstrom": [[-7.308, 0.0, 0.0], [0.0, -20.337, 0.0], [0.0, 0.0, 32.898]], "elements": ["O", "O", "O", "O", "O", "O", "O", "O", "O", "O", "O", "O", "Zr", "Zr", "Zr", "Zr", "Zr", "Zr", "Zr", "Zr", "O", "O", "O", "O", "O", "O", "O", "O", "Zr", "Zr", "Zr", "Zr", "Zr", "Zr", "Zr", "Zr", "O", "O", "O", "O", "O", "O", "O", "O", "O", "O", "O", "O", "O", "O", "O", "O", "O", "O", "O", "O", "O", "O", "O", "O", "Zr", "Zr", "Zr", "Zr", "Zr", "Zr", "Zr", "Zr", "O", "O", "O", "O", "O", "O", "O", "O", "Zr", "Zr", "Zr", "Zr", "Zr", "Zr", "Zr", "Zr", "O", "O", "O", "O", "O", "O", "O", "O", "O", "O", "O", "O", "O", "O", "O", "O", "O", "O", "O", "O", "O", "O", "O", "O", "Zr", "Zr", "Zr", "Zr", "Zr", "Zr", "Zr", "Zr", "O", "O", "O", "O", "O", "O", "O", "O", "Zr", "Zr", "Zr", "Zr", "Zr", "Zr", "Zr", "Zr", "O", "O", "O", "O", "O", "O", "O", "O", "O", "O", "O", "O", "Sb", "Sb", "Sb", "Sb", "Sb", "Sb", "Sb", "Sb", "Sb", "Sb", "Sb", "Sb", "Sb", "Sb", "Sb", "Sb", "Sb", "Sb", "Sb", "Sb", "Sb", "Sb", "Sb", "Sb", "Sb", "Sb", "Sb", "Sb", "Sb", "Sb", "Sb", "Sb", "Sb", "Sb", "Sb", "Sb", "Sb", "Sb", "Sb", "Sb", "Sb", "Sb", "Sb", "Sb", "Sb", "Sb", "Sb", "Sb", "Sb", "Sb", "Sb", "Sb", "Sb", "Sb", "Sb", "Sb", "Sb", "Sb", "Sb", "Sb"], "positions_angstrom": [[-2.486, -14.046, 5.5], [-2.486, -8.962, 5.5], [-2.486, -3.877, 5.5], [-2.486, -19.13, 5.5], [-6.895, -11.821, 5.522], [-6.895, -6.737, 5.522], [-6.895, -1.652, 5.522], [-6.895, -16.905, 5.522], [-2.376, -11.414, 5.686], [-2.376, -6.33, 5.686], [-2.376, -1.245, 5.686], [-2.376, -16.498, 5.686], [-4.077, -15.236, 5.941], [-4.077, -10.152, 5.941], [-4.077, -5.068, 5.941], [-4.077, -20.321, 5.941], [-0.707, -15.328, 5.969], [-0.707, -10.244, 5.969], [-0.707, -5.159, 5.969], [-0.707, -0.075, 5.969], [-5.995, -14.407, 6.035], [-5.995, -9.323, 6.035], [-5.995, -4.239, 6.035], [-5.995, -19.492, 6.035], [-4.48, -11.974, 6.818], [-4.48, -6.889, 6.818], [-4.48, -1.805, 6.818], [-4.48, -17.058, 6.818], [-2.503, -12.719, 7.251], [-2.503, -7.635, 7.251], [-2.503, -2.55, 7.251], [-2.503, -17.803, 7.251], [-6.332, -12.688, 7.267], [-6.332, -7.603, 7.267], [-6.332, -2.519, 7.267], [-6.332, -17.772, 7.267], [-0.806, -13.982, 7.598], [-0.806, -8.898, 7.598], [-0.806, -3.813, 7.598], [-0.806, -19.066, 7.598], [-3.681, -14.511, 7.717], [-3.681, -9.427, 7.717], [-3.681, -4.342, 7.717], [-3.681, -19.596, 7.717], [-0.748, -11.421, 7.718], [-0.748, -6.336, 7.718], [-0.748, -1.252, 7.718], [-0.748, -16.505, 7.718], [-5.965, -13.99, 9.092], [-5.965, -8.905, 9.092], [-5.965, -3.821, 9.092], [-5.965, -19.074, 9.092], [-3.103, -11.998, 9.13], [-3.103, -6.914, 9.13], [-3.103, -1.83, 9.13], [-3.103, -17.082, 9.13], [-5.863, -11.44, 9.201], [-5.863, -6.356, 9.201], [-5.863, -1.271, 9.201], [-5.863, -16.524, 9.201], [-0.378, -15.231, 9.422], [-0.378, -10.147, 9.422], [-0.378, -5.062, 9.422], [-0.378, -20.315, 9.422], [-4.197, -15.271, 9.591], [-4.197, -10.186, 9.591], [-4.197, -5.102, 9.591], [-4.197, -0.018, 9.591], [-2.206, -14.542, 10.001], [-2.206, -9.458, 10.001], [-2.206, -4.374, 10.001], [-2.206, -19.626, 10.001], [-0.692, -12.003, 10.466], [-0.692, -6.918, 10.46], [-0.689, -1.829, 10.47], [-0.69, -17.083, 10.477], [-6.024, -12.723, 10.881], [-6.019, -7.638, 10.873], [-6.019, -2.555, 10.875], [-6.022, -17.81, 10.88], [-2.528, -12.692, 11.032], [-2.523, -7.607, 11.036], [-2.522, -2.522, 11.041], [-2.527, -17.778, 11.042], [-4.359, -13.983, 11.26], [-4.357, -8.898, 11.257], [-4.355, -3.812, 11.256], [-4.356, -19.066, 11.258], [-7.117, -14.539, 11.332], [-7.114, -9.457, 11.328], [-7.11, -4.367, 11.322], [-7.112, -19.622, 11.33], [-4.242, -11.443, 11.367], [-4.239, -6.361, 11.361], [-4.242, -1.277, 11.363], [-4.246, -16.53, 11.366], [-2.175, -13.972, 12.744], [-2.169, -8.888, 12.739], [-2.161, -3.806, 12.73], [-2.163, -19.059, 12.743], [-6.517, -11.962, 12.753], [-6.523, -6.878, 12.731], [-6.514, -1.796, 12.753], [-6.512, -17.044, 12.764], [-2.089, -11.442, 12.845], [-2.083, -6.36, 12.849], [-2.088, -1.278, 12.863], [-2.099, -16.53, 12.861], [-3.89, -15.246, 13.178], [-3.881, -10.146, 13.17], [-3.879, -5.064, 13.164], [-3.886, -20.33, 13.174], [-0.405, -15.272, 13.206], [-0.394, -10.179, 13.201], [-0.389, -5.095, 13.193], [-0.391, -0.019, 13.208], [-5.736, -14.527, 13.66], [-5.728, -9.439, 13.65], [-5.724, -4.347, 13.643], [-5.726, -19.591, 13.655], [-4.202, -11.857, 14.388], [-4.206, -6.797, 14.374], [-4.207, -1.727, 14.394], [-4.198, -16.964, 14.406], [-2.207, -12.769, 14.475], [-2.194, -7.673, 14.49], [-2.204, -2.621, 14.504], [-2.211, -17.882, 14.504], [-6.117, -12.721, 14.555], [-6.11, -7.629, 14.534], [-6.121, -2.545, 14.551], [-6.131, -17.786, 14.562], [-0.541, -13.958, 14.773], [-0.538, -8.871, 14.775], [-0.529, -3.795, 14.768], [-0.521, -19.05, 14.78], [-3.35, -14.351, 14.946], [-3.3, -9.29, 14.962], [-3.299, -4.246, 14.938], [-3.327, -19.494, 14.938], [-0.435, -11.504, 14.952], [-0.392, -6.411, 14.945], [-0.408, -1.333, 14.962], [-0.452, -16.589, 14.959], [-2.117, -2.355, 17.679], [-5.722, -0.316, 17.497], [-2.144, -6.441, 17.511], [-5.709, -4.397, 17.431], [-2.13, -10.558, 17.346], [-5.705, -8.504, 17.596], [-2.068, -14.656, 17.628], [-5.704, -12.611, 17.745], [-2.089, -18.582, 17.733], [-5.685, -16.633, 17.733], [-6.93, -2.382, 19.094], [-3.383, -0.316, 19.193], [-7.007, -6.399, 19.03], [-3.39, -4.444, 19.127], [-7.09, -10.514, 19.068], [-3.275, -8.559, 19.096], [-7.0, -14.624, 19.282], [-3.235, -12.526, 19.192], [-6.949, -18.713, 19.234], [-3.31, -16.583, 19.363], [-4.657, -2.383, 21.914], [-1.003, -0.349, 21.914], [-4.657, -6.45, 21.914], [-1.003, -4.417, 21.914], [-4.657, -10.518, 21.914], [-1.003, -8.484, 21.914], [-4.657, -14.585, 21.914], [-1.003, -12.552, 21.914], [-4.657, -18.653, 21.914], [-1.003, -16.619, 21.914], [-2.221, -2.383, 23.424], [-5.875, -0.349, 23.424], [-2.221, -6.45, 23.424], [-5.875, -4.417, 23.424], [-2.221, -10.518, 23.424], [-5.875, -8.484, 23.424], [-2.221, -14.585, 23.424], [-5.875, -12.552, 23.424], [-2.221, -18.653, 23.424], [-5.875, -16.619, 23.424], [-7.093, -2.383, 25.695], [-3.439, -0.349, 25.695], [-7.093, -6.45, 25.695], [-3.439, -4.417, 25.695], [-7.093, -10.518, 25.695], [-3.439, -8.484, 25.695], [-7.093, -14.585, 25.695], [-3.439, -12.552, 25.695], [-7.093, -18.653, 25.695], [-3.439, -16.619, 25.695], [-4.657, -2.383, 27.205], [-1.003, -0.349, 27.205], [-4.657, -6.45, 27.205], [-1.003, -4.417, 27.205], [-4.657, -10.518, 27.205], [-1.003, -8.484, 27.205], [-4.657, -14.585, 27.205], [-1.003, -12.552, 27.205], [-4.657, -18.653, 27.205], [-1.003, -16.619, 27.205]]}, "work_of_adhesion_is_capped": "The calculated work to part is larger than the metal's own work of cohesion, so the work of adhesion is the latter. The work to part is the interface's, and a margin of under about 0.1 J/m² doesn't settle which would break first.", "notes_on_the_results": {"warnings": ["To fit the cell, the film's area is reduced by over 5%. The metal's surface energy is that strained film's. The comparison with measurements used unstrained ones, so it doesn't test this one.", "The work to part, the contact angle and any cap on the work of adhesion are the strained film's too. A thick film or a drop would shed the strain, and its values would need a less strained cell."]}, "run_times": ["search of a film's placings with PET-MAD (204 atoms): 251 s on 16 vCPUs (AMD EPYC).", "r²SCAN+rVV10 relaxation of a slab (204 atoms): 451 s on 60 vCPUs (AMD EPYC).", "r²SCAN+rVV10 relaxation of a slab, 4 runs (60 to 144 atoms): 54 to 230 s each on 16 vCPUs (AMD EPYC).", "r²SCAN+rVV10 levels of a slab (204 atoms): 380 s on 60 vCPUs (Intel Xeon).", "r²SCAN+rVV10 relaxation of a metal's crystal and slab, 4 runs (8 atoms): 15 to 49 s each on 16 vCPUs (AMD EPYC, Intel Xeon)."]}